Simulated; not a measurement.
{"formula": "Ta0.5Nb0.5ON", "space_group": "P2_1/c", "property": "random alloy", "of": {"alloy": "Ta1-xNbxON", "x": 0.5}, "method": {"name": "r²SCAN on a special quasirandom cell of 120 atoms, at 0 K and without the entropy of mixing; the gap is HSE06's without spin–orbit coupling, self-consistent on one k-point, plus what a dense mesh adds in the end members, and with degenerate band edges averaged", "program": "The DFT code, and icet 4.0 for the arrangement", "known_error": "In our tests on 25 oxides of early transition metals to which it gave 2 to 4 eV, HSE06 missed the measured gap, mostly an edge of absorption, by 0.4 eV on average, and was usually too wide; in 15 alloys, mostly of tetrahedral semiconductors, its bowing was 0.2 eV off on average."}, "notes": ["A point with no name holds a band edge of an end member, and in the alloy may lie on a valley's slope.", "The distances are means over each shared site's 7 nearest atoms.", "The formation energy is relative to bcc Ta, bcc Nb, O₂ molecules and N₂ molecules.", "Coordinates of k are in the reciprocal axes of the conventional cell."], "structure": {"cell": {"a": 4.977, "b": 5.038, "c": 5.191, "beta": 99.67}, "sites": [[{"Ta": 0.5, "Nb": 0.5}, "4e", 0.2072, 0.0467, 0.2823], ["O", "4e", 0.4385, 0.1759, 0.6519], ["N", "4e", 0.0553, 0.7445, 0.523]], "relaxed_in": "r²SCAN", "starting_structure": "one between the relaxed TaON and NbON, both begun in the structure of TaON, which is a measured one from the Crystallography Open Database"}, "values": {"band_gap_eV": 2.87, "band_gap_with_spin_orbit_eV": 2.86, "gap_type": "indirect", "valence_top_at": "near k = (0, 0.29, 0)", "conduction_bottom_at": "zone-boundary point k = (0.5, 0, 0)", "least_direct_gap_eV": 3.05, "gaps_to_the_conduction_edge_at_other_points_eV": {"Γ": 3.03, "near k = (0.42, 0.15, 0.4)": 3.26}, "bowing_at_this_x_eV": 0.36, "end_members_gaps_in_this_structure_eV": {"TaON": 3.15, "NbON": 2.76}, "mixing_energy_meV_per_atom": 0.1, "interaction_parameter_eV_per_shared_site": 0.001, "formation_energy_eV_per_atom": -2.084, "density_g_per_cm3": 8.64, "volume_Å3_per_atom": 10.69, "volume_above_vegards_law_percent": 0.0, "mean_nearest_neighbour_distances_Å": {"Ta–O": 2.07, "Ta–N": 2.11, "Nb–O": 2.09, "Nb–N": 2.11}}, "ground_state": {"method": "r²SCAN", "program": "dft", "energy_above_hull_meV_per_atom": 0}, "notes_on_the_results": {"notes": ["The structure is the supercell's average, in TaON's symmetry, and the atoms lie up to 0.01 Å from its sites. A learned potential took the relaxation's first steps, and DFT finished it."]}, "run_times": {"this_property": ["r²SCAN single point, 3 runs (12 atoms): from 3 s (48 k-points) to 9 s (80 k-points, spin-polarised) on 4 vCPUs, summing to 20 s.", "r²SCAN relaxation (12 atoms, 80 k-points, 8 steps): 11 s on 4 vCPUs (AMD EPYC 9R45).", "r²SCAN single point with band energies, 2 runs (12 atoms, 80 k-points): 6 s (bands at 30 k-points) and 11 s (bands at 162 k-points) on 4 vCPUs (AMD EPYC 9R45).", "r²SCAN+SOC single point with band energies (12 atoms, 48 k-points, bands at 12 k-points): 5 s on 16 vCPUs (AMD EPYC).", "The learned potential PET-MAD, first guess at the structure, which DFT may not use (12 atoms): 11 s on 4 vCPUs (AMD EPYC).", "r²SCAN single point, 4 runs (12 atoms): from 8 s (80 k-points) to 15 s (80 k-points, spin-polarised) on 4 vCPUs (Intel Xeon), summing to 44 s.", "r²SCAN relaxation (12 atoms, 80 k-points, 8 steps): 19 s on 4 vCPUs (Intel Xeon).", "r²SCAN relaxation (120 atoms, 2×2×2 k-mesh, 5 steps): 1.8 min on 16 vCPUs (Intel Xeon).", "r²SCAN single point with band energies, 2 runs: 6 s (12 atoms, 80 k-points, bands at 162 k-points) and 57 s (120 atoms, 1 k-point, bands at 7 k-points) on 16 vCPUs (Intel Xeon).", "r²SCAN single point with band energies, 4 runs (12 atoms): from 4 s (10 k-points, bands at 6 k-points) to 9 s (80 k-points, bands at 29 k-points) on 4 vCPUs (Intel Xeon), summing to 25 s.", "The learned potential PET-MAD, relaxations of the shaken end members, with the choice of their supercell (120 atoms): 55 s on 4 vCPUs (AMD EPYC).", "HSE06 single point with band energies, 4 runs (12 atoms, bands at 6 k-points): from 16 s (80 k-points) to 21 s (10 k-points) on 16 vCPUs (Intel Xeon), summing to 71 s.", "icet and the learned potential PET-MAD, search for a special quasirandom structure, and its relaxation to start DFT from (120 atoms): 74 s on 4 vCPUs (AMD EPYC).", "r²SCAN+SOC single point with band energies, 2 runs (12 atoms, 10 k-points, bands at 6 k-points): 12 s each on 4 vCPUs (Intel Xeon).", "HSE06 single point with unfolded bands (120 atoms, 1 k-point, bands at 6 k-points): 40 min on 16 vCPUs (Intel Xeon).", "Together these used 12 vCPU-hours.", "Of these, the runs added for a random alloy's supercell (methods run: r²SCAN, a learned potential, HSE06, r²SCAN+SOC) used 12 vCPU-hours.", "A calculation may also rest on runs that weren't added for it.", "Its runs, timed or not, include those on its pure end members."]}}